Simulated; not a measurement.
{"property": "formation energy and charge levels of a defect in a 2D semiconductor or insulator", "host": "monolayer SnS₂ (1T)", "formula": "SnS2", "defect": "an adatom of Cr", "symbol": "Cr_ad", "series": ["Adatoms on monolayer SnS₂, with what is put in changing", "Monolayers with Cr as an adatom, with the host changing"], "method": "Plane-wave PAW DFT in our DFT code, on a free-standing monolayer that repeats only in its plane, with no symmetry and no vibrations. r²SCAN+rVV10 made 118 rough relaxations in a cell of 36 sites at one k-point, from different sites, remade bonds, random moves and net spins, and from the lowest neutral shapes among 120 relaxations in the learned potential PET-MAD and in another. r²SCAN+rVV10 relaxed the lowest few at each charge in the main cell of 108 sites at Γ, and HSE06, which has no dispersion here, relaxed the lowest few of those, and each charge's shape at the next. r²SCAN+rVV10 also tried HSE06's lowest. rev-vdW-DF2 relaxed only r²SCAN+rVV10's lowest, or failing that HSE06's. Each of these three functionals has its own lattice, which is held. Forces were brought under 0.025 eV/Å. The charges from −2 to +2 were tried. The screened hybrid is a single point on HSE06's structure. It is r²SCAN with a share of exact exchange that follows the sheet's calculated screening, from 13% at short range to 100% at long range. Spin–orbit coupling is only in the values that name it, which are single points with any moment along the normal. Each listed charge's lowest state in the main cell was tested by our DFT code's search for lower electronic states. A charged cell is corrected to a lone defect by our own form of the dielectric-slab correction (after Komsa and others, Phys. Rev. X 4, 031044), with r²SCAN+rVV10's static polarisabilities and the far atoms' potentials.", "lab_check_and_known_error": "This kind missed its lab check for levels, sites and ionisation energies, and passed it for the type of doping. The levels were measured by tunnelling in Mo and W dichalcogenides on substrates, while these sheets are free, and are themselves uncertain by 0.1 to 0.35 eV. With spin–orbit shifts added, HSE06's one-electron levels missed 21 measured depths by 0.30 eV on average (14% of the gap, against a mark of 10%), mostly by being shallower, and ordered 87% of clearly different pairs rightly. Its charge transition levels missed 12 by 0.29 eV (15%), the screened hybrid's by 0.27 (14%), and both ordered only 55% rightly. HSE06 had the measured type of doping in 24 of 26 cases, and the site, shape or spin in 10 of 14, some of them measured on thicker crystals, and two hosts' ionisation energies missed by 3% on average. Before doubtful measurements were set aside those were 25 of 29, 10 of 15 and, for three hosts, 6%. No formation energy was checked against a measurement. In r²SCAN+rVV10, and mostly in Mo and W dichalcogenides, a cell about twice as large moved formation energies and levels by 0.02 eV on average (under 1% of the mean energy or gap), though a shallow carrier's can move by 0.2. In that functional VASP repeated 49 formation energies to 0.02 eV on average (0.7% of their mean size), and 99 levels to under 0.01 eV (0.3% of the gap). In 59 cases from across this kind, a search with three times the starts found an HSE06 state that was over 0.1 eV lower (4% of a typical gap) at 10 of 195 charges, by up to 0.85 eV, though at none in a Mo or W dichalcogenide.", "definitions": "A defect counts as named while its guests stay near their sites and no other atom leaves its own by most of a bond. Other defects of the same atoms, such as swaps, weren't searched in full. Charge transition levels are thermodynamic, between the lowest shapes and spins found at each charge, and include the weakly screened energy of charging a sheet in vacuum. Of the band gaps, only the screened hybrid's and G₀W₀'s have that energy too, so a level just beyond another method's edge (a negative depth) can be inside a free sheet's gap. The screened hybrid's depths can be a few tenths of an eV too large, as its gap is mostly wider than G₀W₀'s and lacks spin–orbit coupling. A substrate or a dielectric would narrow the gap, and make donors and acceptors shallower. A carrier spreads over the cell if its mean weight on the outer half of the atoms is over 60% of that on all. A charge that is only such a carrier isn't counted, and a method that doesn't hold a charge has no value for its levels. A defect that is positive at mid-gap acts as a donor, and one that is negative as an acceptor, while a neutral one may still be a deep trap. There two charges are given where a level lies within 0.1 eV, and a neutral defect's spread carrier counts as given up. The screening length is 2π times the in-plane polarisability. One-electron levels are Kohn–Sham eigenvalues above that method's valence band, aligned by the far atoms with no charge correction. They're among the ten bands on either side of the last filled one, less those that spread over the cell. Without spin or spin–orbit coupling each holds two electrons. HSE06's solid reservoirs have r²SCAN+rVV10's cells, which are scaled to its own minimum unless they hold layers, chains or molecules. In a limit that is rich in one of the host's elements, the monolayer sets the other's, and no further compound is considered. A method in which the monolayer is unstable against its elements has no such limits. Heights count from the bent sheet, and nearest atoms are in Å from the defect's middle, with z along the normal. Moments are Hirshfeld's. A small v is a vacancy.", "notes": ["The functionals differ over magnetic metals, and HSE06 suits them least, so formation energies from metallic Cr are less sure, though the levels don't rest on that. In HSE06, r²SCAN+rVV10 and rev-vdW-DF2 that metal has 3.2, 2.4 and 0.7 μB, and a cohesion of 2.8, 3.7 and 4.3 eV an atom.", "Cr_ad(+2) is counted, in r²SCAN+rVV10 and the runs that start from it, with a net spin of 2 μB and another shape. There: One Cr lies 0.44 Å beyond the sheet's outer plane of atoms, in line with a site of Sn along the normal, with 3 S at 2.20 Å and 1 Sn at 2.55 Å. Of the host's atoms, these have drawn apart: S–Sn from 2.57 to 3.20 Å (×3).", "At the charge -1, HSE06 didn't hold a further electron at the defect.", "At the charge -2, r²SCAN+rVV10 didn't hold a further electron at the defect.", "The charge +3 wasn't tried, and may be stable too."], "host_values": {"lattice_constants_Å": {"HSE06": [3.66], "r²SCAN+rVV10": [3.655], "rev-vdW-DF2": [3.683]}, "bonds_in_HSE06_Å": {"Sn–S": [2.56]}, "band_gap_eV": {"HSE06": 2.52, "screened hybrid": 3.58, "r²SCAN+rVV10": 1.95, "rev-vdW-DF2": 1.48, "r²SCAN+rVV10 with spin–orbit coupling": 1.96, "G₀W₀ from r²SCAN, on HSE06's structure": 3.38}, "valence_band_from_the_vacuum_eV": {"HSE06": -7.44, "screened hybrid": -8.03, "r²SCAN+rVV10": -7.11, "rev-vdW-DF2": -6.95, "r²SCAN+rVV10 with spin–orbit coupling": -7.11}, "static_screening_length_in_r²SCAN+rVV10_Å": 46.2, "carriers_trapped_by_the_perfect_sheet": {"about": "In the same cells and methods, the sheet with no defect was searched for a pair of holes or of electrons that traps itself, from joined atoms and broken bonds, and in HSE06 for a single carrier, from a few distortions. A positive depth means that they are lower trapped than in the band, and a negative one that the state is metastable. No barrier to trapping was calculated, and none of this was checked against a measurement.", "states": [{"carriers": "two holes", "structure_in_HSE06": "Of the host's atoms, these have drawn together: S–S from 3.66 to 2.11 Å. Of the host's atoms, these have drawn apart: S–Sn from 2.56 to 3.73 Å and S–Sn from 2.56 to 3.74 Å. The sheet bends by 0.2 Å across the cell.", "transition": "(+2/0)", "above_the_valence_band_eV": {"HSE06": 0.08, "screened hybrid": 0.51, "r²SCAN+rVV10": -0.37}}]}, "formation_energy_eV_per_formula_unit": {"HSE06": -1.36, "r²SCAN+rVV10": -1.38, "rev-vdW-DF2": -1.11}}, "formation_energy_when_neutral_eV": {"caution": "Some of these results are doubtful; see the notes after them.", "from bcc Cr": {"HSE06": 0.2, "r²SCAN+rVV10": 0.51, "rev-vdW-DF2": 0.64}, "notes_on_the_results": {"caution": ["At the charge 0 the adatom has sunk in and pushed the atom under it towards the other face, nearly as a split interstitial, so this isn't a plain adatom's value."]}}, "energy_released_as_the_free_neutral_atom_joins_the_sheet_eV": {"HSE06": 2.6, "r²SCAN+rVV10": 3.24, "rev-vdW-DF2": 3.7}, "charge_with_the_Fermi_level_at_mid_gap": {"HSE06": "+1 or 0", "screened hybrid": "+1 or 0", "r²SCAN+rVV10": "+1 or 0", "rev-vdW-DF2": "+1 or 0"}, "charges_stable_within_the_gap": {"HSE06": [2, 1, 0], "screened hybrid": [2, 1, 0]}, "charge_transition_levels": [{"transition": "(+2/+1)", "caution": "Some of these results are doubtful; see the notes after them.", "from_the_vacuum_eV": {"HSE06": -6.91, "screened hybrid": -7.1, "r²SCAN+rVV10": -7.18, "rev-vdW-DF2": -6.96, "r²SCAN+rVV10 with spin–orbit coupling": -7.17}, "above_the_valence_band_eV": {"HSE06": 0.53, "screened hybrid": 0.92, "r²SCAN+rVV10": -0.06, "rev-vdW-DF2": -0.01, "r²SCAN+rVV10 with spin–orbit coupling": -0.06}, "below_the_conduction_band_eV": {"HSE06": 1.99, "screened hybrid": 2.66, "r²SCAN+rVV10": 2.02, "rev-vdW-DF2": 1.49, "r²SCAN+rVV10 with spin–orbit coupling": 2.02}, "notes_on_the_results": {"caution": ["At the charge +1 the adatom has sunk in and pushed the atom under it towards the other face, nearly as a split interstitial, so this level may join two forms. At the charge +2, r²SCAN+rVV10 has another shape or spin than HSE06, and rev-vdW-DF2 starts from that."]}}, {"transition": "(+1/0)", "caution": "Some of these results are doubtful; see the notes after them.", "from_the_vacuum_eV": {"HSE06": -6.1, "screened hybrid": -6.15, "r²SCAN+rVV10": -6.06, "rev-vdW-DF2": -6.13, "r²SCAN+rVV10 with spin–orbit coupling": -6.06}, "above_the_valence_band_eV": {"HSE06": 1.34, "screened hybrid": 1.88, "r²SCAN+rVV10": 1.05, "rev-vdW-DF2": 0.82, "r²SCAN+rVV10 with spin–orbit coupling": 1.05}, "below_the_conduction_band_eV": {"HSE06": 1.18, "screened hybrid": 1.71, "r²SCAN+rVV10": 0.9, "rev-vdW-DF2": 0.67, "r²SCAN+rVV10 with spin–orbit coupling": 0.9}, "notes_on_the_results": {"caution": ["At the charges +1 and 0 the adatom has sunk in and pushed the atom under it towards the other face, nearly as a split interstitial, so this isn't a plain adatom's value."]}}], "agreement_of_the_methods": "HSE06, r²SCAN+rVV10 and rev-vdW-DF2 agree on the sign of the formation energy from the elements, and span 0.44 eV, or 69% of the largest. HSE06, screened hybrid, r²SCAN+rVV10 and rev-vdW-DF2 agree on its charge at mid-gap, though a level lies close to there. From the vacuum, the 4 functionals' (+2/+1) levels span 0.27 eV, or 11% of HSE06's gap. From the vacuum, the 4 functionals' (+1/0) levels span 0.09 eV, or 4% of HSE06's gap.", "states": [{"charge": 2, "method": "HSE06", "net_spin_μB": 4, "structure": "One Cr lies 1.33 Å beyond the sheet's outer plane of atoms, in line with a site of S on the sheet's far side along the normal, with 3 S at 2.33 (×2) and 2.47 Å. Of the host's atoms, these have drawn apart: S–Sn from 2.56 to 3.04 Å and S–Sn from 2.56 to 3.06 Å.", "largest_moments_μB": ["Cr 3.82"], "Bader_charges_e": ["Cr +1.24"], "one_electron_levels_in_the_gap_eV": {"HSE06": ["0.21: up, filled, 62% on S, 32% on Cr, 6% on Sn", "2.18: up, empty, 59% on Cr, 32% on S, 9% on Sn"], "r²SCAN+rVV10 with spin–orbit coupling": ["0.01 (×2): filled", "0.07: filled", "1.14 (×2): empty", "1.68 (×2): empty"]}, "charge_correction_eV": 2.64, "nearest_atoms": ["Cr 0.00 0.00 2.85", "S 1.73 1.00 1.66", "S 0.01 -2.00 1.66", "S -1.84 1.07 1.60", "Sn -1.85 -1.06 0.08", "Sn 0.00 2.14 0.08", "Sn 1.86 -1.07 0.07"], "next_states_found": [{"higher_by_eV": {"HSE06": 0.15}, "net_spin_μB": 4, "structure": "One Cr lies 0.73 Å beyond the sheet's outer plane of atoms, in a hollow, with 3 S at 2.32 (×2) and 2.35 Å and 1 Sn at 3.15 Å. Of the host's atoms, these have drawn apart: S–Sn from 2.56 to 3.71 Å (×2). The sheet bends by 0.3 Å across the cell."}, {"higher_by_eV": {"HSE06": 0.22}, "net_spin_μB": 4, "structure": "One Cr lies 1.30 Å beyond the sheet's outer plane of atoms, in line with a site of Sn along the normal, with 3 S at 2.34 (×2) and 2.49 Å and 1 Sn at 3.04 Å."}]}, {"charge": 1, "method": "HSE06", "net_spin_μB": 3, "structure": "One Cr lies 0.43 Å beyond the sheet's outer plane of atoms, in line with a site of Sn along the normal, with 3 S at 2.31 Å and 1 Sn at 2.58 Å. Of the host's atoms, these have drawn apart: S–Sn from 2.56 to 3.17 Å and S–Sn from 2.56 to 3.33 Å (×2).", "largest_moments_μB": ["Cr 3.21", "Sn -0.12", "S -0.05"], "Bader_charges_e": ["Cr +1.16"], "one_electron_levels_in_the_gap_eV": {"HSE06": ["0.30: up, filled, 68% on S, 25% on Cr, 7% on Sn", "2.20: up, empty, 45% on S, 36% on Cr, 19% on Sn", "2.43: up, empty, 59% on S, 32% on Sn, 9% on Cr", "0.55: down, filled, 57% on S, 25% on Sn, 18% on Cr"], "r²SCAN+rVV10 with spin–orbit coupling": ["0.08: filled", "0.13: filled", "0.35: filled", "0.66: filled", "1.49: empty"]}, "charge_correction_eV": 0.66, "nearest_atoms": ["Cr 0.00 0.00 1.82", "S 1.88 -1.32 1.59", "S -0.20 2.29 1.59", "S -1.99 -1.15 1.55", "Sn -0.11 -0.06 -0.76"], "next_states_found": [{"higher_by_eV": {"HSE06": 0.16}, "net_spin_μB": 5, "structure": "One Cr lies 1.43 Å beyond the sheet's outer plane of atoms, in line with a site of S on the sheet's far side along the normal, with 3 S at 2.49 Å."}, {"higher_by_eV": {"HSE06": 0.3}, "net_spin_μB": 5, "structure": "One Cr lies 1.40 Å beyond the sheet's outer plane of atoms, in line with a site of Sn along the normal, with 3 S at 2.50 Å and 1 Sn at 3.06 Å."}]}, {"charge": 0, "method": "HSE06", "net_spin_μB": 4, "structure": "One Cr lies 0.48 Å beyond the sheet's outer plane of atoms, in line with a site of Sn along the normal, with 3 S at 2.38 Å and 1 Sn at 2.57 Å. Of the host's atoms, these have drawn apart: S–Sn from 2.56 to 3.28 Å (×3).", "largest_moments_μB": ["Cr 3.80", "Sn -0.05"], "Bader_charges_e": ["Cr +1.00"], "one_electron_levels_in_the_gap_eV": {"HSE06": ["0.10: up, filled, 48% on S, 39% on Cr, 13% on Sn", "0.13 (×2): up, filled, 54% on S, 41% on Cr, 5% on Sn", "1.03 (×2): up, filled, 51% on Cr, 42% on S, 7% on Sn", "0.91: down, filled, 57% on S, 29% on Sn, 14% on Cr"], "r²SCAN+rVV10 with spin–orbit coupling": ["0.49 (×2): filled", "0.65: filled", "1.27 (×2): filled"]}, "nearest_atoms": ["Cr 0.00 0.00 1.91", "S 2.05 -1.18 1.61", "S 0.00 2.36 1.61", "S -2.05 -1.18 1.61", "Sn 0.00 0.00 -0.66"]}], "lowest_neutral_shapes_of_the_search": [{"method": "r²SCAN+rVV10, roughly, in the small cell", "above_the_lowest_eV": 0.0, "net_spin_μB": 4, "structure": "One Cr lies 0.42 Å beyond the sheet's outer plane of atoms, in line with a site of Sn along the normal, with 3 S at 2.32 Å and 1 Sn at 2.55 Å. Of the host's atoms, these have drawn apart: S–Sn from 2.57 to 3.28 Å (×3)."}, {"method": "r²SCAN+rVV10, roughly, in the small cell", "above_the_lowest_eV": 1.12, "net_spin_μB": 2, "structure": "One Cr lies 0.03 Å beyond the sheet's outer plane of atoms, in a hollow, with 3 S at 2.15 and 2.40 (×2) Å and 3 Sn at 2.62 (×2) and 3.11 Å. Of the host's atoms, these have drawn apart: S–Sn from 2.57 to 3.28 Å (×2)."}, {"method": "r²SCAN+rVV10, roughly, in the small cell", "above_the_lowest_eV": 1.13, "net_spin_μB": 6, "structure": "One Cr lies 1.32 Å beyond the sheet's outer plane of atoms, in line with a site of S on the sheet's far side along the normal, with 3 S at 2.41 Å."}, {"method": "r²SCAN+rVV10, roughly, in the small cell", "above_the_lowest_eV": 1.15, "net_spin_μB": 6, "structure": "One Cr lies 0.93 Å beyond the sheet's outer plane of atoms, in line with a site of Sn along the normal, with 3 S at 2.37 Å and 1 Sn at 2.89 Å. Of the host's atoms, these have drawn apart: S–Sn from 2.57 to 3.03 Å, S–Sn from 2.57 to 3.06 Å and S–Sn from 2.57 to 3.07 Å."}], "run_times": ["r²SCAN+rVV10 single point in our DFT code (36 atoms): 12 s on 4 vCPUs (AMD EPYC).", "r²SCAN+rVV10 rough relaxations of the search, up to eight in turn, in our DFT code, 19 runs (37 atoms): 76 to 1,551 s each on 4 vCPUs (AMD EPYC 9755).", "relaxations with a learned potential, and not DFT (37 atoms): 3 s on one shared H100.", "relaxations with the learned potential PET-MAD, and not DFT (37 atoms): 104 s on 16 vCPUs (AMD EPYC).", "r²SCAN+rVV10 single point in our DFT code, 5 runs (108 to 109 atoms): 27 to 141 s each on 16 vCPUs (AMD EPYC, AMD EPYC 9755, Intel Xeon Platinum 8488C).", "r²SCAN+rVV10 relaxation in our DFT code, 14 runs (109 atoms): 188 to 396 s each on 16 vCPUs (AMD EPYC 9755, Intel Xeon 6975P-C, Intel Xeon Platinum 8488C).", "HSE06 single point in our DFT code (108 atoms): 14 s on one H100.", "HSE06 relaxation in our DFT code, 10 runs (109 atoms): 16 to 53 s each on one H100.", "HSE06 search for a lower electronic state in our DFT code, 3 runs (109 atoms): 33 to 50 s each on one H100.", "r²SCAN+rVV10 search for a lower electronic state in our DFT code, 3 runs (109 atoms): 317 to 361 s each on 16 vCPUs (AMD EPYC 9755).", "screened hybrid single point in our DFT code (108 atoms): 26 s on one H200.", "screened hybrid single point with a search for a lower electronic state in our DFT code, 3 runs (109 atoms): 91 to 111 s each on one H100.", "rev-vdW-DF2 single point in our DFT code (108 atoms): 23 s on 16 vCPUs (AMD EPYC).", "rev-vdW-DF2 relaxation with a search for a lower electronic state in our DFT code, 3 runs (109 atoms): 241 to 251 s each on 16 vCPUs (AMD EPYC 9755, Intel Xeon 6975P-C).", "r²SCAN+rVV10 spin–orbit single point in our DFT code (108 atoms): 13 s on one H200.", "r²SCAN+rVV10 spin–orbit single point with a search for a lower electronic state in our DFT code, 3 runs (109 atoms): 29 to 39 s each on one H100."]}